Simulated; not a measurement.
{"subject": "Diffusion of one Na adatom on bare θ-TaN(0001), ending in Ta", "series": ["Adatoms on bare θ-TaN(0001), ending in Ta, in which the adatom changes", "Na adatoms on bare faces of compounds and semiconductors, in which the substrate changes"], "substrate": "The cell has Ta₄₈N₃₆ and one adatom, in 10.15 × 10.15 Å at 120°, and is 24.1 Å high. The slab was cut from the bulk crystal, with 7 atomic layers, and Ta outermost on both sides. The lowest 3 are held at the bulk's places. Its lattice constants are r²SCAN+rVV10's. θ-TaN has the structure of WC, and isn't the usual hexagonal phase, ε. Barrier films are mostly cubic or amorphous. The clean slab was relaxed in each semilocal method, also from one random shake, which found nothing lower by over 0.02 eV.", "method": {"rev-vdW-DF2": "Plane-wave PAW in the DFT code, with a cutoff of 510 eV (the middle of a smooth one), 3 × 3 k-points centred on Γ, Gaussian smearing of 0.15 eV extrapolated to zero, and a dipole correction. Sites and saddles were run without spin, unless a test of each found a lower magnetic state. Each site and saddle is converged to 0.03 eV/Å on DFT's own forces, and each saddle's DFT curvature along its path is negative or nearly zero, unless a doubt says otherwise. Forces had an SCF tolerance of 1e-6 eV an atom, which is looser than the default. Each energy had the default, and the program's search for lower electronic states. In a magnetic slab that search keeps the order of the slab's moments.", "r²SCAN+rVV10": "Converged in the same way in the same cell, with a cutoff of 510 eV. Its points began at rev-vdW-DF2's, and it had no search of its own for other sites or paths.", "RPBE": "Converged in the same way in the same cell, with a cutoff of 510 eV. Its points began at rev-vdW-DF2's, and it had no search of its own for other sites or paths.", "search": "The learned potential PET-MAD-S v1.6.0 and then PET-OMat-S v1.0.0, corrected to this case's 56 rev-vdW-DF2 points, proposed the structures. From 6 unlike places it found 3 sites and traced 2 paths between sites. Exchange with the surface's atoms isn't covered. Every energy here is DFT's, but which sites a saddle joins, and the stability of each point in other directions, rest on that corrected potential.", "left_out": "The energies have no zero-point or thermal part, and no spin–orbit coupling. The cell is neutral, and the surface has no defects but those named."}, "known_errors": ["Against 87 measured barriers on flat faces, mostly of metals, r²SCAN+rVV10's median error is 26% (0.08 eV), more often too high than too low, which misses our mark of 20%. Between cases that share an adatom or a substrate and differ by over 0.1 eV, it has the right order in 169 of 186 pairs, with a mean error of 47% of the mean difference. The measurements have errors too, and those of different laboratories sometimes differ severalfold. Only 9 of them aren't on metals (Ge(001), Si(001), TiO2(110), graphene), and there the median error is 31% (0.09 eV), or 26% in PBEsol.", "Against 26 measured adsorption energies of metal atoms, nearly all on metals, r²SCAN+rVV10's median error is 26% (0.53 eV; always guessing the measured median gives 15%), and it binds too strongly in 21. That misses our mark of 10%.", "A harder search from other starts, begun on another potential, was made for 19 random cases of this sort (4 slower ones, on the less symmetric faces above all, had not ended, and may do worse). It changed 1 of 18 barriers by over 0.03 eV (+0.12 eV), and 3 more had a value in only one of the searches. Rearranged structures are only met by chance, and it met one over 0.1 eV below the usual search's lowest in 4 of those cases. In one its lowest site was 0.1 eV (3%) lower.", "Thicker or wider slabs of this sort weren't tried with an adatom."], "meanings": "An adsorption energy is from the clean slab and the free atom, and is negative where the atom binds. A barrier for hopping is the highest saddle on the lowest route that was found from the adatom's lowest site to a copy of it, less that site's energy. A structure counts as rearranged, and not as a site, if an atom of the slab has left its place, or if the adatom lies over 2 Å below where it would touch the slab from above (by covalent radii).", "doubts": ["Some of these results are doubtful; see the notes after them."], "energies_eV": {"barrier for hopping, in the easiest direction": {"rev-vdW-DF2": 0.026, "r²SCAN+rVV10": 0.024, "RPBE": 0.023}, "adsorption energy": {"rev-vdW-DF2": -2.286, "r²SCAN+rVV10": -2.586, "RPBE": -2.144}}, "agreement_between_methods": ["The barrier for hopping spans 0.003 eV among these 3 methods, or 12% of their mean size.", "The adsorption energy spans 0.442 eV among these 3 methods, or 19% of their mean size.", "They agree on the sign of each energy that more than one of them gives."], "rates_per_second": {"about": "At 25, 100, 250 and 400 °C, for crossing one copy of that saddle from the site that its barrier counts from, by transition-state theory with no tunnelling or recrossing. Every method takes rev-vdW-DF2's prefactors, which treat the adatom alone, on a held slab, as a quantum harmonic oscillator. The prefactors haven't been checked against measurements, and an error of 0.1 eV in a barrier changes a rate 49-fold at 25 °C and 5.6-fold at 400 °C.", "hopping, in the easiest direction": {"prefactor": "1.8e12, 1.8e12, 1.8e12, 1.8e12 (from vibrations of 1.4, 1.4 and 5.1 THz at the site, and 1.0 and 5.1 THz across the saddle)", "note": "The barrier is under 3 kT from 25 °C in rev-vdW-DF2, r²SCAN+rVV10 and RPBE. The motion is then no longer by separate hops, and the rate is only a scale.", "rev-vdW-DF2": "6.7e11, 8.2e11, 1.0e12, 1.2e12", "r²SCAN+rVV10": "7.3e11, 8.8e11, 1.1e12, 1.2e12", "RPBE": "7.6e11, 9.0e11, 1.1e12, 1.2e12", "fastest_over_slowest": "1.1, 1.1, 1.1, 1.1"}}, "routes_in_rev-vdW-DF2": {"barrier for hopping, in the easiest direction": "Routes of this height span the whole plane. On the corrected potential one of them has 4 moves, of 0.7, 1.0, 1.0 and 0.7 Å, and advances by (2.5, -1.5) Å."}, "sites_and_saddles_in_rev-vdW-DF2": {"lowest site": {"nearest_neighbours_A": "2 Ta at 3.28, 1 Ta at 3.29", "height_over_the_clean_slab's_outermost_atom_A": 2.8, "most_displaced_atom_of_the_slab": "Ta, by 0.01 Å", "adatom's_Bader_charge_e": 0.77, "adatom's_Hirshfeld_moment_muB": 0.0, "change_in_the_work_function_eV": -1.51, "atoms_around_the_adatom_A": "Na 0.00 0.00 0.00; Ta 0.85 -1.46 -2.81; Ta -1.69 0.01 -2.81; Ta 0.85 1.47 -2.81; Ta -1.69 -2.92 -2.79; Ta 3.38 0.01 -2.79; Ta -1.69 2.93 -2.79"}, "saddle of the hop": {"energy_over_the_lowest_site_eV": 0.026, "nearest_neighbours_A": "1 Ta at 3.17, 1 Ta at 3.29, 1 Ta at 3.55", "height_over_the_clean_slab's_outermost_atom_A": 2.83, "most_displaced_atom_of_the_slab": "Ta, by 0.03 Å", "adatom's_Bader_charge_e": 0.77, "adatom's_Hirshfeld_moment_muB": 0.0, "change_in_the_work_function_eV": -1.54, "adatom's_rough_share_of_the_motion_along_the_path": 0.99, "atoms_around_the_adatom_A": "Na 0.00 0.00 0.00; Ta -0.95 -1.00 -2.85; Ta 1.60 0.47 -2.84; Ta -0.94 1.93 -2.83; Ta 1.59 -2.46 -2.82; N -0.10 0.47 -4.30"}, "other site 1": {"energy_over_the_lowest_site_eV": 0.019, "nearest_neighbours_A": "2 Ta at 3.21, 1 Ta at 3.72", "height_over_the_clean_slab's_outermost_atom_A": 2.83, "most_displaced_atom_of_the_slab": "Ta, by 0.02 Å", "adatom's_Bader_charge_e": 0.77, "adatom's_Hirshfeld_moment_muB": 0.0, "change_in_the_work_function_eV": -1.54, "atoms_around_the_adatom_A": "Na 0.00 0.00 0.00; Ta 1.22 0.83 -2.85; Ta -1.33 -0.64 -2.85; Ta 1.21 -2.10 -2.82; Ta -1.32 2.29 -2.82; N -0.48 0.83 -4.30"}, "other site 2": {"energy_over_the_lowest_site_eV": 0.02, "nearest_neighbours_A": "2 Ta at 3.30, 1 Ta at 3.31", "height_over_the_clean_slab's_outermost_atom_A": 2.82, "most_displaced_atom_of_the_slab": "Ta, by 0.01 Å", "adatom's_Bader_charge_e": 0.77, "adatom's_Hirshfeld_moment_muB": 0.0, "change_in_the_work_function_eV": -1.53, "atoms_around_the_adatom_A": "Na 0.00 0.00 0.00; Ta -0.84 1.47 -2.83; Ta -0.84 -1.47 -2.83; Ta 1.71 0.00 -2.83; N 0.01 0.00 -4.29; Ta -3.37 0.00 -2.81; Ta 1.70 2.92 -2.81; Ta 1.70 -2.92 -2.81"}}, "clean_surface": {"work_function_eV": {"rev-vdW-DF2": 5.22, "r²SCAN+rVV10": 5.22, "RPBE": 4.92}, "top_layer's_d_band_centre_from_the_Fermi_level_eV": {"rev-vdW-DF2": {"Ta": 1.27}}, "largest_Hirshfeld_moment_of_an_atom_muB": {"rev-vdW-DF2": 0.0, "r²SCAN+rVV10": 0.32, "RPBE": 0.0}}, "free_atom": {"moment_muB": {"rev-vdW-DF2": 1.0, "r²SCAN+rVV10": 1.0, "RPBE": 1.0}}, "notes_on_the_results": {"doubts": ["For the clean slab, the program warned in r²SCAN+rVV10 that a lower magnetic order may exist.", "For the lowest site, saddle of the hop and clean slab, the program warned in r²SCAN+rVV10 that it couldn't confirm the electronic state as the lowest.", "The clean slab is magnetic in r²SCAN+rVV10 (up to 0.32 μB on an atom), but not in rev-vdW-DF2 and RPBE. That magnetism may be an error of the functional, which its values then carry."]}, "run_times": ["r²SCAN+rVV10 relaxation of a clean slab (84 atoms): 3,736 s on 16 vCPUs (AMD EPYC).", "rev-vdW-DF2 relaxation of a clean slab, 2 runs (84 atoms): 76 to 416 s each on 16 vCPUs (AMD EPYC).", "search for sites and paths on the learned potential PET-MAD-S v1.6.0 (85 atoms): 107 s on 8 vCPUs (Intel Xeon).", "rev-vdW-DF2 single points that steer the search in the DFT code, 4 runs (85 atoms): 10 to 24 s each on one H100.", "search for sites and paths on the learned potential PET-OMat-S v1.0.0, corrected to the DFT points so far, 6 runs (85 atoms): 82 to 364 s each on 8 vCPUs (AMD EPYC, Intel Xeon).", "rev-vdW-DF2 points that settle a minimum, and its search for lower states, in the DFT code, 3 runs (85 atoms): 45 to 59 s each on one H100.", "rev-vdW-DF2 points that settle a saddle, and its search for lower states, in the DFT code, 5 runs (85 atoms): 41 to 126 s each on one H100.", "rev-vdW-DF2 single point of a clean slab, with the search for lower states, in the DFT code (84 atoms): 363 s on 16 vCPUs (AMD EPYC).", "rev-vdW-DF2 states of a free atom in the DFT code (1 atoms): 24 s on 8 vCPUs (AMD EPYC).", "rev-vdW-DF2 single points for the adatom's vibrations in the DFT code, 2 runs (85 atoms): 26 s each on one H100.", "r²SCAN+rVV10 single point of a clean slab, with the search for lower states, in the DFT code (84 atoms): 2,567 s on 16 vCPUs (AMD EPYC).", "r²SCAN+rVV10 states of a free atom in the DFT code (1 atoms): 128 s on 8 vCPUs (Intel Xeon).", "r²SCAN+rVV10 points that settle a minimum, and its search for lower states, in the DFT code, 3 runs (85 atoms): 93 to 143 s each on one H100.", "r²SCAN+rVV10 points that settle a saddle, and its search for lower states, in the DFT code (85 atoms): 135 s on one H100.", "RPBE relaxation of a clean slab, 2 runs (84 atoms): 134 to 441 s each on 16 vCPUs (AMD EPYC).", "RPBE single point of a clean slab, with the search for lower states, in the DFT code (84 atoms): 514 s on 16 vCPUs (AMD EPYC).", "RPBE states of a free atom in the DFT code (1 atoms): 34 s on 8 vCPUs (Intel Xeon).", "RPBE points that settle a minimum, and its search for lower states, in the DFT code, 3 runs (85 atoms): 37 to 60 s each on one H100.", "RPBE points that settle a saddle, and its search for lower states, in the DFT code (85 atoms): 57 s on one H100."]}